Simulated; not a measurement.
{"formula": "Sc4Zr3O12", "space_group": "P1", "property": "Seebeck coefficient against doping and temperature", "of": {"carriers": "electrons"}, "method": {"name": "Boltzmann equation at a constant relaxation time, on r²SCAN's bands with spin–orbit coupling", "program": "The DFT code and BoltzTraP2 26.3.1", "known_error": "In our only tests with gaps over 1 eV in r²SCAN, on three oxides and TiCoSb, whose gaps reach 2.2 eV, it fell short of all 14 measured coefficients, typically by a third. Our checks add no k-points between the lines that a note describes, so a value can occasionally be off by several times what they show, above all where many bands cross near an edge, as in a supercell."}, "notes": ["Each mass is that of one parabolic band with as many electrons and the same conductivity or Seebeck coefficient.", "The values without an axis are for grains of all orientations side by side. In so low a symmetry the axes are the conductivity's principal ones, which are found anew at each doping and temperature.", "While one sign of carrier conducts, the coefficient depends on how the relaxation time changes with energy, and not on its length. The second set of values has scattering in proportion to the density of states, which in doped crystals missed measurements by more, nearly always falling short, and sometimes had the wrong sign.", "Doping only moves the Fermi level in the static crystal's bands, which is crude at 10²¹ per cm³. Phonon drag and polarons are left out, and whether the crystal can be so doped or so heated isn't calculated.", "The remaining notes are on the crystal's structure and ground state.", "The gap in r²SCAN is typically 20 to 30% too narrow, by our tests."], "caution": "Some of these results are doubtful; see the notes after them.", "structure": {"cell": {"a": 6.148, "b": 6.172, "c": 12.327, "alpha": 99.58, "beta": 99.46, "gamma": 99.53}, "sites": [["Sc", "1a", 0, 0, 0], ["Sc", "1a", -0.0036, 1.0004, 0.4964], ["Sc", "1a", 0.2786, 0.214, 0.3143], ["Sc", "1a", 0.4565, 0.7519, 0.9606], ["Sc", "1a", 0.5304, 0.2878, 0.0876], ["Sc", "1a", 0.5275, 0.2788, 0.5841], ["Sc", "1a", 0.7449, 0.9214, 0.7268], ["Sc", "1a", 0.816, 0.4629, 0.3524], ["Zr", "1a", 0.1322, 0.5998, 0.6533], ["Zr", "1a", 0.1349, 0.6007, 0.1558], ["Zr", "1a", 0.2754, 0.2128, 0.8136], ["Zr", "1a", 0.4465, 0.7428, 0.4632], ["Zr", "1a", 0.7478, 0.9195, 0.2256], ["Zr", "1a", 0.8236, 0.4719, 0.8517], ["O", "1a", 0.0364, 0.6647, 0.9961], ["O", "1a", 0.0547, 0.667, 0.4943], ["O", "1a", 0.0765, 0.9292, 0.2027], ["O", "1a", 0.08, 0.9204, 0.7092], ["O", "1a", 0.1988, 0.286, 0.1084], ["O", "1a", 0.1977, 0.2773, 0.617], ["O", "1a", 0.2158, 0.5406, 0.8192], ["O", "1a", 0.2352, 0.5471, 0.3163], ["O", "1a", 0.3167, 0.0249, 0.4445], ["O", "1a", 0.3166, 0.0271, 0.9418], ["O", "1a", 0.4545, 0.7101, 0.1262], ["O", "1a", 0.4558, 0.7009, 0.6283], ["O", "1a", 0.5606, 0.1808, 0.2462], ["O", "1a", 0.5592, 0.1841, 0.7476], ["O", "1a", 0.559, 0.4283, 0.4488], ["O", "1a", 0.5593, 0.4272, 0.9443], ["O", "1a", 0.707, 0.7851, 0.3674], ["O", "1a", 0.7129, 0.7837, 0.8648], ["O", "1a", 0.7196, 0.0301, 0.0673], ["O", "1a", 0.7156, 0.0203, 0.5669], ["O", "1a", 0.811, 0.5082, 0.6855], ["O", "1a", 0.81, 0.5276, 0.1884], ["O", "1a", 0.9563, 0.1883, 0.8686], ["O", "1a", 0.957, 0.1844, 0.3671]], "relaxed_in": "r²SCAN", "starting_structure": "a calculated one from the Materials Project"}, "values": {"net_doping_per_cm3": [1e+18, 1e+19, 1e+20, 1e+21], "seebeck_coefficient_microvolt_per_K": {"300 K": [-661, -462, -266, -96], "600 K": [-748, -550, -352, -163], "900 K": [-800, -601, -403, -210]}, "seebeck_coefficient_with_scattering_by_density_of_states_microvolt_per_K": {"300 K": [-617, -419, -221, -34], "600 K": [-695, -497, -299, -106], "900 K": [-750, -552, -354, -160]}, "seebeck_coefficient_by_axis_microvolt_per_K": {"best conducting": {"300 K": [-648, -449, -253, -100], "600 K": [-741, -543, -346, -159], "900 K": [-793, -595, -397, -205]}, "second": {"300 K": [-658, -460, -264, -79], "600 K": [-743, -544, -347, -159], "900 K": [-802, -603, -405, -213]}, "third": {"300 K": [-692, -494, -295, -116], "600 K": [-765, -566, -368, -174], "900 K": [-806, -607, -409, -214]}}, "conductivity_over_relaxation_time_1e18_per_ohm_m_s": {"300 K": [0.0058, 0.058, 0.56, 4.0], "600 K": [0.0033, 0.033, 0.32, 2.7], "900 K": [0.0022, 0.022, 0.22, 1.9]}, "conductivity_over_relaxation_time_by_axis_1e18_per_ohm_m_s": {"best conducting": {"300 K": [0.0074, 0.073, 0.7, 4.7], "600 K": [0.0038, 0.038, 0.37, 3.0], "900 K": [0.0025, 0.025, 0.24, 2.1]}, "second": {"300 K": [0.0065, 0.065, 0.63, 4.4], "600 K": [0.0035, 0.035, 0.35, 2.8], "900 K": [0.0023, 0.023, 0.23, 2.0]}, "third": {"300 K": [0.0037, 0.037, 0.37, 3.0], "600 K": [0.0025, 0.025, 0.25, 2.2], "900 K": [0.0018, 0.018, 0.18, 1.6]}}, "fermi_level_above_the_conduction_band_bottom_eV": {"300 K": [-0.15, -0.08, -0.02, 0.06], "600 K": [-0.35, -0.23, -0.11, 0.02], "900 K": [-0.59, -0.41, -0.23, -0.04]}, "conductivity_mass_in_electron_masses": {"300 K": [4.8, 4.8, 5.0, 7.0], "600 K": [8.5, 8.5, 8.7, 11], "900 K": [13, 13, 13, 15]}, "seebeck_mass_in_electron_masses": {"300 K": [3.7, 3.6, 3.6, 3.4], "600 K": [3.6, 3.6, 3.6, 3.5], "900 K": [3.6, 3.6, 3.6, 3.5]}, "highest_power_factor_over_relaxation_time_1e10_W_per_m_K2_s": {"300 K": 4.9, "600 K": 7.2, "900 K": 8.5}, "doping_at_that_power_factor_per_cm3": {"300 K": 3e+20, "600 K": 7e+20, "900 K": 1e+21}, "seebeck_coefficient_at_that_power_factor_microvolt_per_K": {"300 K": -174, "600 K": -187, "900 K": -210}, "gap_of_these_bands_eV": 4.58}, "ground_state": {"method": "r²SCAN", "program": "dft", "energy_above_hull_meV_per_atom": 20, "magnetic_order": "none"}, "notes_on_the_results": {"notes": ["The bands have a gap of 4.58 eV, against a gap of 4.58 eV without spin–orbit coupling.", "Within 0.3 eV of their bottom, the conduction bands have minima at the zone-boundary point k = (0.5, −0.5, 0) (one valley), at the zone-boundary point k = (0.5, −0.5, 0.5) (one valley, 0.09 eV higher), at a point near k = (0.18, −0.17, 0.31) (2 valleys, 0.20 eV higher) and at Γ (one valley, 0.24 eV higher). Here k is in the reciprocal axes of the conventional cell. Valleys with a barrier of under 15 meV between them count as one. Where two bands cross, the interpolation can make the crossing look like a valley.", "The sums count the calculated bands' states within 1.2 eV of the band edges, with BoltzTraP2's limit on the Fermi function's argument (fd._FD_XMAX) set to 60. For the second set, our script finds the mean squared velocity at each energy in bins of 0.005 meV, on up to eight randomly shifted k-meshes.", "BoltzTraP2 interpolated the bands from 914 k-points that symmetry leaves distinct, and misses further points near the edges by about 1 meV. The crystal's lattice planes lie up to 11.9 Å apart, so each k-point near a band edge was put on a line of 16 across the zone, at right angles to those planes. As a check, the sums were repeated with lines of half as many, and with a Fourier series that is smoother from one line to the next, each time with other random shifts. That changes the given tables of Seebeck coefficients and conductivities by 2% or less, with a coefficient's size taken as at least 86 μV/K and at most 500.", "The highest power factor is sought among the dopings of 10¹⁷ to 10²¹ per cm³ that give the coefficient the carriers' own sign, and leave the Fermi level within 0.5 eV of the gap. At 900 K it is still rising at one of those limits."]}, "run_times": {"this_property": ["r²SCAN+SOC single point with band energies, 2 runs (38 atoms, 24 k-points): 2.0 min (bands at 51 k-points) and 5.4 min (bands at 88 k-points) on 16 vCPUs (Intel Xeon).", "r²SCAN+SOC single point with band energies, 7 runs (38 atoms, 24 k-points): from 3.8 min (bands at 115 k-points) to 6.3 min (bands at 116 k-points) on 16 vCPUs (Intel Xeon), summing to 33 min.", "BoltzTraP2, band interpolation and Boltzmann transport, 3 runs (38 atoms, 82 bands): from 1.8 min (458 irreducible k-points) to 2.4 min (914 irreducible k-points) on 4 vCPUs (Intel Xeon), summing to 6.5 min.", "BoltzTraP2, band interpolation and search for valleys (38 atoms, 82 bands, 111 irreducible k-points): 3 s on 4 vCPUs (Intel Xeon).", "Together these used 11 vCPU-hours."]}}